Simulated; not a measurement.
{"formula": "Sc2TaIr5B2", "space_group": "P4/mbm", "property": "Mössbauer parameters", "of": {"nucleus": "193Ir"}, "method": {"name": "r²SCAN", "program": "dft", "known_error": "These runs use's own PAW data, which differ from the ground state's."}, "notes": ["Spin–orbit coupling is left out, which can move the gradients at and beside Ta and Ir. In our tests it moved some heavy elements' by next to nothing, and Bi's in Bi₂Se₃ by over half."], "structure": {"cell": {"a": 9.273, "c": 3.252}, "sites": [["Sc", "4g", 0.1756, 0.6756, 0], ["Ta", "2a", 0, 0, 0], ["Ir", "2c", 0, 0.5, 0.5], ["Ir", "8j", 0.0717, 0.2185, 0.5], ["B", "4g", 0.3812, 0.8812, 0]], "relaxed_in": "r²SCAN", "starting_structure": "a calculated one from the Alexandria database"}, "values": {"sites": {"Ir1": {"isomer_shift_mm_per_s": 0.49, "quadrupole_splitting_mm_per_s": 2.65, "Vzz_1e21_V_per_m2": 16.5, "asymmetry": 0.52, "Vzz_axis": "along c"}, "Ir2": {"isomer_shift_mm_per_s": 0.49, "quadrupole_splitting_mm_per_s": 2.7, "Vzz_1e21_V_per_m2": 16.5, "asymmetry": 0.61, "Vzz_axis": "along c"}}, "mean_isomer_shift_mm_per_s": 0.49}, "ground_state": {"method": "r²SCAN", "program": "dft", "energy_above_hull_meV_per_atom": 24, "magnetic_order": "none"}, "notes_on_the_results": {"notes": ["The parameters are for atoms at rest. Velocities are for the γ ray of 73 keV. The splitting has the sign of eQVzz, for the ground level's tabulated quadrupole moment Q of +751 mb (Stone, IAEA, INDC(NDS)-0833, 2021). A site's number counts its element's sites in the structure's order.", "By Löwdin's projections in the DFT code, Ir1's d orbitals hold 7.88 electrons, and dxy + dx²−y² − (dxz + dyz)/2 − dz² is −0.03, with z along the axis of Vzz; Ir2's d orbitals hold 7.93 electrons, and dxy + dx²−y² − (dxz + dyz)/2 − dz² is −0.03, with z along the axis of Vzz. These counts move charge from anions to cations, so they compare only between sites with like neighbours, and to about 0.03 electron. A positive imbalance makes Vzz more positive, but uneven p orbitals, which aren't counted, often outweigh it.", "The isomer shift is against Ir metal, from the density at the nucleus by a straight line that is fitted to the measured shifts of 7 sites. So few sites make the known error itself unsure, and five of them are complex ions, which we calculated in salts of our own choice."]}, "run_times": {"this_property": ["r²SCAN single point with electric field gradients (20 atoms, 650 k-points): 2.0 min on 4 vCPUs (Intel Xeon).", "r²SCAN single point with electric field gradients on a coarser k-mesh as a check (20 atoms, 324 k-points): 2.5 min on 4 vCPUs (Intel Xeon).", "r²SCAN single point (20 atoms, 324 k-points): 30 s on 16 vCPUs (Intel Xeon).", "Together these used 26 vCPU-minutes."]}}